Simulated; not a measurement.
{"formula": "W2Mn3Fe", "space_group": "P6_3/mmc", "property": "magnetic ground state among collinear orders", "method": {"name": "r²SCAN", "program": "dft", "known_error": "On metals of V to Ni other than oxides and halides in our tests, it told rightly whether a magnet has a net moment or is an antiferromagnet in 82 of 96, made strong magnets' net moments 14% too large on average, and gave moments to 13 of 22 that have no magnetic order. Its competing phases and elements may have used any of our builds. Put on one zero, their energies agreed within 0.13 meV per atom in nine of ten, but about one magnetic run in fifty ended in another state."}, "notes": ["The moments are spins alone, and a site's is that within a sphere whose radius is about 0.4 of its atom's shortest bond.", "The values with spin–orbit coupling rest on a further run, with no atom moved and the spins started along c. All the others leave it out.", "r²SCAN puts the magnetic metals Cr, Fe and Co too low in energy beside many of their compounds, so one that has been made can seem unstable, most of all where that element is among its competing phases.", "Plain r²SCAN's moments in the antiferromagnetic metals that we tested were about right where the measured ones are large, but 1 to 2 μB too high where those are about 2 μB or less. Plain r²SCAN also gives moments, small or large, to many metals that have no magnetic order."], "caution": "Some of these results are doubtful; see the notes after them.", "structure": {"cell": {"a": 4.795, "c": 7.83}, "sites": [["W", "4f", "1/3", "2/3", 0.0647], ["Mn", "6h", 0.8301, 0.6602, 0.25], ["Fe", "2a", 0, 0, 0]], "relaxed_in": "r²SCAN", "starting_structure": "a calculated one from the Open Quantum Materials Database"}, "values": {"magnetic_order": "antiferromagnetic", "kind_of_order_is_decided_in_this_method": false, "net_moment_μB_per_formula_unit": 0.0, "site_moments_μB": {"W": [0.07, -0.07], "Mn": [2.68, -2.68, 2.57, -2.57, 2.54, -2.54], "Fe": [1.26, -1.26]}, "with_spin_orbit": {"sizes_of_spin_moments_μB": {"Mn": {"from": 2.53, "to": 2.67}, "Fe": 1.26}}, "without_it_on_the_same_k_points": {"sizes_of_spin_moments_μB": {"Mn": {"from": 2.54, "to": 2.67}, "Fe": 1.27}}, "list_of_orders": [{"order": "spins opposed in 2/3 of the Fe–Mn pairs at 2.37 Å, 2/3 of the Mn–Mn pairs at 2.40 Å and 2/3 of the Fe–Mn pairs at 4.14 Å (1.7 μB on Fe)", "energy_meV_per_magnetic_atom": -74}, {"order": "spins opposed in none of the Fe–Mn pairs at 2.37 Å, 2/3 of the Mn–Mn pairs at 2.40 Å and 2/3 of the Fe–Mn pairs at 4.14 Å", "energy_meV_per_magnetic_atom": -72}, {"order": "spins opposed in half of the Fe–Mn pairs at 2.37 Å, 2/3 of the Mn–Mn pairs at 2.40 Å and half of the Fe–Mn pairs at 4.14 Å", "energy_meV_per_magnetic_atom": -70}, {"order": "the ground state's order (spins opposed in 2/3 of the Fe–Mn pairs at 2.37 Å, 2/3 of the Mn–Mn pairs at 2.40 Å and 1/3 of the Fe–Mn pairs at 4.14 Å)", "energy_meV_per_magnetic_atom": -69}, {"order": "parallel spins (1.7 μB on Fe)", "energy_meV_per_magnetic_atom": 0}, {"order": "Fe opposed to Mn (spins opposed in all of the Fe–Mn pairs at 2.37 Å, none of the Mn–Mn pairs at 2.40 Å and all of the Fe–Mn pairs at 4.14 Å) (1.7 μB on Mn and 2.3 μB on Fe)", "energy_meV_per_magnetic_atom": 26}]}, "ground_state": {"method": "r²SCAN", "program": "dft", "energy_above_hull_meV_per_atom": 118}, "notes_on_the_results": {"notes": ["By their coarse meshes of k-points, the list's energies can be several meV off.", "The magnetic order is undecided, since the lowest states are too close to rank with confidence. One of them has a net moment of 1.5 μB per formula unit, and the values are for another. Spins are opposed in 2/3 of the Mn–Mn pairs at 2.35 Å and in 2/3 of the Fe–Mn pairs at 2.41 Å.", "This is the lowest state found from 36 collinear starts. The list's distances and energies, per Mn or Fe atom, are from rougher runs with fewer k-points, on the structure relaxed from parallel spins. With the two compared states relaxed and with the full k-points, this state lies 125 meV per Mn or Fe atom below parallel spins. The order that is lowest in the list ends 24 meV per Mn or Fe atom above this one. The list leaves out further states, from −65 up.", "By our own fit to the orders' energies, the couplings compete. So a non-collinear order, which this search leaves out, may be lower.", "In its magnetic order, a distortion strains the crystal by up to 0.9% and shifts atoms by up to 0.09 Å, which is averaged out in the structure that is given."]}}